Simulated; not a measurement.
{"formula": "RhP2", "space_group": "P2_1/c", "property": "self-trapping of a carrier as a small polaron", "of": {"carrier": "hole"}, "method": {"name": "r²SCAN supercell at one k-point, searched from several distortions in PBEsol, with the carrier's self-interaction avoided by taking its energy from an orbital of the distorted, neutral cell and its forces from a run with a twentieth of it", "program": "VASP 6.6.1, with our DFT code for the permittivities", "known_error": "In 34 cases in oxides and halides, of which only three were free holes, it agreed with measurement on whether a carrier traps itself."}, "caution": "Some of these results are doubtful; see the notes after them.", "structure": {"cell": {"a": 5.766, "b": 5.81, "c": 5.858, "beta": 112.47}, "sites": [["Rh", "4e", 0.2278, 0.0016, 0.2105], ["P", "4e", 0.1656, 0.1226, 0.813], ["P", "4e", 0.3398, 0.6198, 0.1335]], "relaxed_in": "r²SCAN", "starting_structure": "a calculated one from the Materials Project"}, "values": {"trapping_energy_eV": 0.0}, "ground_state": {"method": "r²SCAN", "program": "our DFT code", "energy_above_hull_meV_per_atom": 0, "magnetic_order": "none"}, "notes_on_the_results": {"notes": ["The supercell has 72 atoms, and its images lie 10.9 Å apart. In that cell, at one mean-value k-point, away from Γ, VASP relaxed seven starting distortions with PBEsol, in which none bound the hole, and then the likeliest of them with r²SCAN. In r²SCAN, at that k-point, the undistorted cell's highest filled orbital is 54% on P and 46% on Rh, counting only what lies within spheres about the atoms.", "No self-trapped hole was found. From the likeliest starting structure it spread too far to count as localised in both functionals, even when the forces that it exerts on the atoms were artificially increased. So the trapping energy is given as 0. A large polaron, wider than the cell, isn't ruled out.", "A starting distortion around a single atom was calculated for Rh and P. Much of the valence-band top lies on Rh.", "The remaining notes are on the crystal's structure and ground state.", "In r²SCAN, a gap as narrow as this crystal's is often half the real one, or less."]}, "run_times": {"this_property": ["Our DFT code, r²SCAN single point (12 atoms, 48 k-points): 8 s on 4 vCPUs (AMD EPYC).", "Our DFT code, r²SCAN DFPT Γ-point phonons, permittivity and Born charges with their ground state (12 atoms, 128 k-points, 520-point k-mesh for the density and further k-points of its own for the field's response): 2.2 min on 16 vCPUs (AMD EPYC)."]}}